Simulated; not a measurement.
{"series": "on hydroxylated monoclinic ZrO₂(-111), with 4.5 bridging OH per nm²: M(NEtMe)₄ binds at O–H and loses NEtMe as HNEtMe", "what_changes": "the central atom M", "about": "These values are gathered from the members' own records, and the series may have further members that aren't given here. A pair of members is compared in the methods that have both. The methods disagree on it if two put it in opposite orders, each by more than any stated margin, and it's otherwise too close to tell if one is within that margin. Signs are counted likewise. A percentage is null where the mean size is within the margin. Agreement between methods doesn't show that they're right.", "quantities": [{"quantity": "the barrier from the lowest earlier minimum on the surface to the saddle, in eV", "methods_and_checks": ["Plane-wave PAW DFT on slabs in the DFT code, with no zero-point terms. A learned potential proposed the structures, r²SCAN+rVV10 converged them, and any other method is a single point on those. This sort of step missed our check against measurements. Against 4 measured apparent activation energies, of silanes with silica's OH and of water with Al–CH₃, with zero-point terms added, r²SCAN+rVV10 was off by 0.27 eV on average (31% of their mean size), and too low in 2. On the same structures the error was 0.26 eV (30%) in HSE06-D3(BJ), 0.28 eV (33%) in rev-vdW-DF2, 0.48 eV (56%) in RPBE. Of 5 differences over 0.3 eV between those cases, r²SCAN+rVV10 had the right sign in 3, and was off by 0.45 eV (55%) on average. One reference was measured in supercritical CO₂, and one is our slope through two measured rates. No barrier of a metal precursor, or on a nitride, was checked. As a rough test of energies, one molecule's ligand exchanges in r²SCAN+rVV10 released this share of a whole cycle's measured heat, which includes the film's condensation: 72% for Al₂O₃. RPBE has no dispersion term, so can put a state that dispersion binds, as it does a large adsorbed molecule, far too high. The methods' agreement is therefore also counted without it."], "members": [{"member": "Hf", "HSE06-D3(BJ)": 0.09, "rev-vdW-DF2": 0.25, "RPBE": 0.95, "ωB97M-V": 0.12}, {"member": "Zr", "r²SCAN+rVV10": 0.21, "HSE06-D3(BJ)": 0.21, "rev-vdW-DF2": 0.17, "RPBE": 0.28, "ωB97M-V": 0.32}]}, {"quantity": "the largest rise on the whole way from the reactants to the products, any desorption included, in eV", "methods_and_checks": ["Plane-wave PAW DFT on slabs in the DFT code, with no zero-point terms. A learned potential proposed the structures, r²SCAN+rVV10 converged them, and any other method is a single point on those. This sort of step missed our check against measurements. Against 4 measured apparent activation energies, of silanes with silica's OH and of water with Al–CH₃, with zero-point terms added, r²SCAN+rVV10 was off by 0.27 eV on average (31% of their mean size), and too low in 2. On the same structures the error was 0.26 eV (30%) in HSE06-D3(BJ), 0.28 eV (33%) in rev-vdW-DF2, 0.48 eV (56%) in RPBE. Of 5 differences over 0.3 eV between those cases, r²SCAN+rVV10 had the right sign in 3, and was off by 0.45 eV (55%) on average. One reference was measured in supercritical CO₂, and one is our slope through two measured rates. No barrier of a metal precursor, or on a nitride, was checked. As a rough test of energies, one molecule's ligand exchanges in r²SCAN+rVV10 released this share of a whole cycle's measured heat, which includes the film's condensation: 72% for Al₂O₃. RPBE has no dispersion term, so can put a state that dispersion binds, as it does a large adsorbed molecule, far too high. The methods' agreement is therefore also counted without it."], "members": [{"member": "Hf", "r²SCAN+rVV10": 1.42, "HSE06-D3(BJ)": 1.45, "rev-vdW-DF2": 1.23, "RPBE": 2.0, "ωB97M-V": 1.57}, {"member": "Zr", "r²SCAN+rVV10": 1.42, "HSE06-D3(BJ)": 1.45, "rev-vdW-DF2": 1.23, "RPBE": 1.92, "ωB97M-V": 1.57}], "agreement": {"margin": 0.03, "all methods but RPBE": {"on_each_member's_sign": {"agree": 2, "disagree": 0}, "on_each_pair's_order": {"agree": 0, "disagree": 0, "too_close_to_tell": 1}}, "all methods": {"on_each_member's_sign": {"agree": 2, "disagree": 0}, "on_each_pair's_order": {"agree": 0, "disagree": 0, "too_close_to_tell": 1}}, "HSE06-D3(BJ) against r²SCAN+rVV10": {"on_each_member's_sign": {"agree": 2, "disagree": 0}, "on_each_pair's_order": {"agree": 0, "disagree": 0, "too_close_to_tell": 1}, "mean_difference": 0.03, "mean_absolute_difference_as_percent_of_the_mean_size": 2.1, "mean_absolute_difference_in_changes_between_members_as_percent_of_their_mean_size": null}, "rev-vdW-DF2 against r²SCAN+rVV10": {"on_each_member's_sign": {"agree": 2, "disagree": 0}, "on_each_pair's_order": {"agree": 0, "disagree": 0, "too_close_to_tell": 1}, "mean_difference": -0.19, "mean_absolute_difference_as_percent_of_the_mean_size": 13.4, "mean_absolute_difference_in_changes_between_members_as_percent_of_their_mean_size": null}, "ωB97M-V against r²SCAN+rVV10": {"on_each_member's_sign": {"agree": 2, "disagree": 0}, "on_each_pair's_order": {"agree": 0, "disagree": 0, "too_close_to_tell": 1}, "mean_absolute_difference_as_percent_of_the_mean_size": 10.6, "mean_absolute_difference_in_changes_between_members_as_percent_of_their_mean_size": null}, "RPBE against r²SCAN+rVV10": {"on_each_member's_sign": {"agree": 2, "disagree": 0}, "on_each_pair's_order": {"agree": 0, "disagree": 0, "too_close_to_tell": 1}, "mean_difference": 0.54, "mean_absolute_difference_as_percent_of_the_mean_size": 38.0, "mean_absolute_difference_in_changes_between_members_as_percent_of_their_mean_size": null}}}, {"quantity": "the saddle's energy from the gas, in eV", "methods_and_checks": ["Plane-wave PAW DFT on slabs in the DFT code, with no zero-point terms. A learned potential proposed the structures, r²SCAN+rVV10 converged them, and any other method is a single point on those. This sort of step missed our check against measurements. Against 4 measured apparent activation energies, of silanes with silica's OH and of water with Al–CH₃, with zero-point terms added, r²SCAN+rVV10 was off by 0.27 eV on average (31% of their mean size), and too low in 2. On the same structures the error was 0.26 eV (30%) in HSE06-D3(BJ), 0.28 eV (33%) in rev-vdW-DF2, 0.48 eV (56%) in RPBE. Of 5 differences over 0.3 eV between those cases, r²SCAN+rVV10 had the right sign in 3, and was off by 0.45 eV (55%) on average. One reference was measured in supercritical CO₂, and one is our slope through two measured rates. No barrier of a metal precursor, or on a nitride, was checked. As a rough test of energies, one molecule's ligand exchanges in r²SCAN+rVV10 released this share of a whole cycle's measured heat, which includes the film's condensation: 72% for Al₂O₃. RPBE has no dispersion term, so can put a state that dispersion binds, as it does a large adsorbed molecule, far too high. The methods' agreement is therefore also counted without it."], "members": [{"member": "Hf", "r²SCAN+rVV10": -2.05, "HSE06-D3(BJ)": -2.37, "rev-vdW-DF2": -1.47, "RPBE": 2.0, "ωB97M-V": -2.29}, {"member": "Zr", "r²SCAN+rVV10": -2.16, "HSE06-D3(BJ)": -2.45, "rev-vdW-DF2": -1.57, "RPBE": 1.92, "ωB97M-V": -2.35}], "agreement": {"margin": 0.03, "all methods but RPBE": {"on_each_member's_sign": {"agree": 2, "disagree": 0}, "on_each_pair's_order": {"agree": 1, "disagree": 0}}, "all methods": {"on_each_member's_sign": {"agree": 0, "disagree": 2}, "on_each_pair's_order": {"agree": 1, "disagree": 0}}, "HSE06-D3(BJ) against r²SCAN+rVV10": {"on_each_member's_sign": {"agree": 2, "disagree": 0}, "on_each_pair's_order": {"agree": 1, "disagree": 0}, "mean_difference": -0.305, "mean_absolute_difference_as_percent_of_the_mean_size": 14.5, "mean_absolute_difference_in_changes_between_members_as_percent_of_their_mean_size": 27.3}, "rev-vdW-DF2 against r²SCAN+rVV10": {"on_each_member's_sign": {"agree": 2, "disagree": 0}, "on_each_pair's_order": {"agree": 1, "disagree": 0}, "mean_difference": 0.585, "mean_absolute_difference_as_percent_of_the_mean_size": 27.8, "mean_absolute_difference_in_changes_between_members_as_percent_of_their_mean_size": 9.1}, "ωB97M-V against r²SCAN+rVV10": {"on_each_member's_sign": {"agree": 2, "disagree": 0}, "on_each_pair's_order": {"agree": 1, "disagree": 0}, "mean_difference": -0.215, "mean_absolute_difference_as_percent_of_the_mean_size": 10.2, "mean_absolute_difference_in_changes_between_members_as_percent_of_their_mean_size": 45.5}, "RPBE against r²SCAN+rVV10": {"on_each_member's_sign": {"agree": 0, "disagree": 2}, "on_each_pair's_order": {"agree": 1, "disagree": 0}, "mean_difference": 4.06, "mean_absolute_difference_as_percent_of_the_mean_size": 193.1, "mean_absolute_difference_in_changes_between_members_as_percent_of_their_mean_size": 27.3}}}, {"quantity": "the adsorption energy, in eV"}, {"quantity": "the reaction energy, in eV", "methods_and_checks": ["Plane-wave PAW DFT on slabs in the DFT code, with no zero-point terms. A learned potential proposed the structures, r²SCAN+rVV10 converged them, and any other method is a single point on those. This sort of step missed our check against measurements. Against 4 measured apparent activation energies, of silanes with silica's OH and of water with Al–CH₃, with zero-point terms added, r²SCAN+rVV10 was off by 0.27 eV on average (31% of their mean size), and too low in 2. On the same structures the error was 0.26 eV (30%) in HSE06-D3(BJ), 0.28 eV (33%) in rev-vdW-DF2, 0.48 eV (56%) in RPBE. Of 5 differences over 0.3 eV between those cases, r²SCAN+rVV10 had the right sign in 3, and was off by 0.45 eV (55%) on average. One reference was measured in supercritical CO₂, and one is our slope through two measured rates. No barrier of a metal precursor, or on a nitride, was checked. As a rough test of energies, one molecule's ligand exchanges in r²SCAN+rVV10 released this share of a whole cycle's measured heat, which includes the film's condensation: 72% for Al₂O₃. RPBE has no dispersion term, so can put a state that dispersion binds, as it does a large adsorbed molecule, far too high. The methods' agreement is therefore also counted without it."], "members": [{"member": "Hf", "r²SCAN+rVV10": -3.14, "HSE06-D3(BJ)": -3.52, "rev-vdW-DF2": -2.66, "RPBE": -0.62, "ωB97M-V": -3.34}, {"member": "Zr", "r²SCAN+rVV10": -3.17, "HSE06-D3(BJ)": -3.57, "rev-vdW-DF2": -2.7, "RPBE": -0.64, "ωB97M-V": -3.39}], "agreement": {"margin": 0.03, "all methods but RPBE": {"on_each_member's_sign": {"agree": 2, "disagree": 0}, "on_each_pair's_order": {"agree": 0, "disagree": 0, "too_close_to_tell": 1}}, "all methods": {"on_each_member's_sign": {"agree": 2, "disagree": 0}, "on_each_pair's_order": {"agree": 0, "disagree": 0, "too_close_to_tell": 1}}, "HSE06-D3(BJ) against r²SCAN+rVV10": {"on_each_member's_sign": {"agree": 2, "disagree": 0}, "on_each_pair's_order": {"agree": 0, "disagree": 0, "too_close_to_tell": 1}, "mean_difference": -0.39, "mean_absolute_difference_as_percent_of_the_mean_size": 12.4, "mean_absolute_difference_in_changes_between_members_as_percent_of_their_mean_size": null}, "rev-vdW-DF2 against r²SCAN+rVV10": {"on_each_member's_sign": {"agree": 2, "disagree": 0}, "on_each_pair's_order": {"agree": 0, "disagree": 0, "too_close_to_tell": 1}, "mean_difference": 0.475, "mean_absolute_difference_as_percent_of_the_mean_size": 15.1, "mean_absolute_difference_in_changes_between_members_as_percent_of_their_mean_size": null}, "ωB97M-V against r²SCAN+rVV10": {"on_each_member's_sign": {"agree": 2, "disagree": 0}, "on_each_pair's_order": {"agree": 0, "disagree": 0, "too_close_to_tell": 1}, "mean_difference": -0.21, "mean_absolute_difference_as_percent_of_the_mean_size": 6.7, "mean_absolute_difference_in_changes_between_members_as_percent_of_their_mean_size": null}, "RPBE against r²SCAN+rVV10": {"on_each_member's_sign": {"agree": 2, "disagree": 0}, "on_each_pair's_order": {"agree": 0, "disagree": 0, "too_close_to_tell": 1}, "mean_difference": 2.52, "mean_absolute_difference_as_percent_of_the_mean_size": 80.0, "mean_absolute_difference_in_changes_between_members_as_percent_of_their_mean_size": null}}}]}